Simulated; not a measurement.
{"formula": "Ba4Ag3Au", "space_group": "Pm", "property": "electric field gradients and quadrupole couplings", "method": {"name": "r²SCAN", "program": "dft", "known_error": "These runs use's own PAW data, which differ from the ground state's."}, "notes": ["The gradients are for atoms at rest. Vzz is the tensor's principal value of largest size. A coupling is the size of eQVzz/h, for the isotope's tabulated quadrupole moment Q (Stone, IAEA, INDC(NDS)-0833, 2021). A site's number counts its element's sites in the structure's order.", "Spin–orbit coupling is left out, which can move the gradients at and beside Au. In our tests it moved some heavy elements' by next to nothing, and Bi's in Bi₂Se₃ by over half."], "caution": "Some of these results are doubtful; see the notes after them.", "structure": {"cell": {"a": 6.592, "b": 4.956, "c": 8.668, "beta": 90.14}, "sites": [["Ba", "1a", 0, 0, 0], ["Ba", "1a", 0.2295, 0, 0.4883], ["Ba", "1b", 0.4899, 0.5, 0.8617], ["Ba", "1b", 0.7294, 0.5, 0.3552], ["Ag", "1a", 0.4849, 0, 0.1423], ["Ag", "1a", 0.7484, 0, 0.6448], ["Ag", "1b", 0.9739, 0.5, 0.7102], ["Au", "1b", 0.2383, 0.5, 0.2132]], "relaxed_in": "r²SCAN", "starting_structure": "a calculated one from the Open Quantum Materials Database"}, "values": {"sites": {"Ba1": {"Vzz_1e21_V_per_m2": 6.65, "asymmetry": 0.75, "isotope": "137Ba", "quadrupole_coupling_size_MHz": 37.9, "highest_NQR_line_MHz": 20.7}, "Ba2": {"Vzz_1e21_V_per_m2": 6.06, "asymmetry": 0.74, "isotope": "137Ba", "quadrupole_coupling_size_MHz": 34.6, "highest_NQR_line_MHz": 18.8}, "Ba3": {"Vzz_1e21_V_per_m2": -5.62, "asymmetry": 0.92, "isotope": "137Ba", "quadrupole_coupling_size_MHz": 32.0, "highest_NQR_line_MHz": 18.1}, "Ba4": {"Vzz_1e21_V_per_m2": -5.45, "asymmetry": 0.92, "isotope": "137Ba", "quadrupole_coupling_size_MHz": 31.1, "highest_NQR_line_MHz": 17.6}, "Ag1": {"Vzz_1e21_V_per_m2": 5.59, "asymmetry": 0.67}, "Ag2": {"Vzz_1e21_V_per_m2": 5.85, "asymmetry": 0.84}, "Ag3": {"Vzz_1e21_V_per_m2": 5.74, "asymmetry": 0.86}, "Au": {"Vzz_1e21_V_per_m2": 13.3, "asymmetry": 0.43, "Vzz_axis": "at 90° to its shortest bond (to Ag)", "isotope": "197Au", "quadrupole_coupling_size_MHz": 176, "highest_NQR_line_MHz": 90.7}}}, "ground_state": {"method": "r²SCAN", "program": "dft", "energy_above_hull_meV_per_atom": 0, "magnetic_order": "none"}, "notes_on_the_results": {"notes": ["By Löwdin's projections in the DFT code, Au's d orbitals hold 9.72 electrons, and dxy + dx²−y² − (dxz + dyz)/2 − dz² is 0.00, with z along the axis of Vzz. These counts move charge from anions to cations, so they compare only between sites with like neighbours, and to about 0.03 electron. A positive imbalance makes Vzz more positive, but uneven p orbitals, which aren't counted, often outweigh it.", "The gradient at Au is less sure than the known error says. Those of linear gold(I) were 11 to 38% too small, and those of square-planar gold(III) up to 1.9 mm/s off, most of all where the measured one is near zero.", "At Ba1, Ba2, Ba3, Ba4, Ag1, Ag2 and Ag3, a coarser mesh of k-points may change the gradient by up to a quarter, or by 0.04 × 10²¹ V/m² where it is small.", "Where the asymmetry is near 1, Vzz's sign and axis say little."]}, "run_times": {"this_property": ["r²SCAN single point with electric field gradients (8 atoms, 1,386 k-points): 95 s on 16 vCPUs (Intel Xeon).", "r²SCAN single point with electric field gradients on a coarser k-mesh as a check (8 atoms, 630 k-points): 3.7 min on 4 vCPUs (Intel Xeon).", "r²SCAN single point (8 atoms, 300 k-points): 26 s on 16 vCPUs (AMD EPYC).", "Together these used 47 vCPU-minutes."]}}